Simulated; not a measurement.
{"formula": "Ca2Pt4Sn3", "space_group": "Cmce", "property": "Bader charges", "method": {"name": "r²SCAN, with Bader's analysis of the density", "program": "our DFT code", "known_error": "In our tests on over 100 crystals, our DFT code's and VASP's mean charges of an element differed by 0.01 e in the median, and by about 0.3 e at most, in perchlorates, where our DFT code's match a calculation with all the electrons."}, "notes": ["Sites are numbered by element in the order of the structure's list, and are given only where an element's atoms differ by 0.05 e or more.", "A Bader charge is not an oxidation state: in a salt it's usually smaller, and in an alloy it also counts how the atoms share the space.", "Our own script averages the atoms' charges, and gives any maximum of the density on a bond between two like atoms of a non-metal or metalloid to those atoms.", "Electrons between the atoms, as in an electride, count as an atom's unless the density has a maximum there.", "The values leave out spin–orbit coupling."], "values": {"mean_charges_e": {"Ca": 1.42, "Pt": -1.14, "Sn": 0.58}, "charges_of_unlike_sites_e": {"Pt1": -1.05, "Pt2": -1.24, "Sn1": 0.53, "Sn2": 0.6}, "mean_basin_volumes_Å3": {"Ca": 13.5, "Pt": 24.9, "Sn": 19.4}}, "structure": {"cell": {"a": 6.053, "b": 16.424, "c": 7.447}, "sites": [["Ca", "8f", 0, 0.0959, 0.4055], ["Pt", "8e", 0.25, 0.4275, 0.25], ["Pt", "8f", 0, 0.1695, 0.0209], ["Sn", "4a", 0, 0, 0], ["Sn", "8e", 0.25, 0.26, 0.25]], "relaxed_in": "r²SCAN", "starting_structure": "a calculated one from the Alexandria database"}, "ground_state": {"method": "r²SCAN", "program": "our DFT code", "energy_above_hull_meV_per_atom": 43, "magnetic_order": "none"}, "run_times": {"this_property": ["Our DFT code, r²SCAN single point with Bader charges (18 atoms, 240 k-points): 24 s on 16 vCPUs (AMD EPYC)."]}}